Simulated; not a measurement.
{"formula": "KGaSnSe4", "space_group": "I222", "property": "an insulator's quasiparticle gap, as photoemission measures it", "method": {"name": "G₀W₀, starting from the crystal as relaxed in r²SCAN+rVV10", "program": "dft", "settings": {"start": "PBE"}, "as_run": ["G₀W₀ from PBE, by the DFT code, on the structure that r²SCAN+rVV10 relaxed in the DFT code, with the screening's full dependence on frequency and without spin–orbit coupling or phonons."], "by_quantity": ["band gap, least direct gap: G₀W₀ from PBE"], "in_general": "One step of many-body perturbation theory corrects a starting functional's band edges for screened exchange and correlation. Excitons, phonons and spin–orbit coupling, which usually lower absorption edges, are left out. Started from r²SCAN it averaged 0.1 eV above 24 simple solids' measured gaps, and started from HSE06 0.3, scattering by 0.2. From r²SCAN, shallow filled d levels left gaps too narrow, by 1.4 eV in CuCl and 0.5 in ZnO, probably partly because our basis is incomplete. The DFT code calculates the quasiparticle levels. Our own scripts extrapolate them in plane waves and k-points, interpolate the corrections onto the crystal's denser bands, and for heavy atoms may estimate spin–orbit coupling from its effect in r²SCAN.", "caveats": ["One step of GW depends on its start. From PBE it usually leaves gaps too narrow, most with shallow filled d levels, or where it more than doubles PBE's gap.", "The real crystal is tetragonal, of the TlSe type, with Ga and Sn mixed on one site and half its K sites empty. This is an ordered model of it, in I222."]}, "notes": ["G₀W₀ from PBE, by the DFT code, on the structure that r²SCAN+rVV10 relaxed in the DFT code, with the screening's full dependence on frequency and without spin–orbit coupling or phonons."], "structure": {"cell": {"a": 6.434, "b": 8.118, "c": 8.126}, "sites": [["K", "2a", 0, 0, 0], ["Ga", "2c", 0, 0, 0.5], ["Sn", "2d", 0, 0.5, 0], ["Se", "8k", 0.2368, 0.1676, 0.662]], "relaxed_in": "r²SCAN+rVV10", "starting_structure": "a guess, made by ordering the partly filled sites of an entry of the Crystallography Open Database"}, "values": {"band_gap_by_G₀W₀_from_PBE_in_eV": 3.04, "least_direct_gap_by_G₀W₀_from_PBE_in_eV": 3.07, "excess_of_the_least_direct_gap_over_the_band_gap_by_G₀W₀_from_PBE_in_eV": 0.03}, "notes_on_the_results": {"notes": ["Band gap by G₀W₀: 3.04 eV, indirect, from a point near k = (0, 0.29, 0.26) to the zone-boundary point k = (0, 0, 1). The least direct gap is 3.07 eV, at the zone-boundary point k = (0, 0, 1). Other k-points, in another valley or along a flat band, lie so near an edge in energy that whether the gap is direct is too close to tell. Taken at face value, the valence band is 0.03 eV lower at the zone-boundary point k = (0, 0, 1) than at a point near k = (0, 0.29, 0.26). In r²SCAN+rVV10 the valence-band top is at the zone-boundary point k = (0, 0, 1), where G₀W₀'s band is too near its own top to tell which is higher. Here k is in the reciprocal axes of the conventional cell.", "In PBE, G₀W₀'s two edge states lie 1.69 eV apart. With bare exact exchange in place of PBE's exchange and correlation they would lie 8.1 eV apart, so screening takes back 5.0 eV. The quasiparticles' weights Z are 0.75 at the top and 0.78 at the bottom.", "Convergence: 64 k-points, with the screening and the empty bands cut off at 100 eV, give an unconverged 2.96 eV. Extrapolating the mesh, from 24 and 64 points, changes that by +0.01 eV. Extrapolating the basis, by runs with harder PAW files and cutoffs of up to 260 eV on a coarser mesh, and by a remainder that is fitted to higher cutoffs in small cells, changes it by +0.07 eV. The numerical error is about ±0.06 eV, mostly from the basis.", "Spin–orbit coupling changes r²SCAN's gap by under 0.02 eV."], "on_the_method": {"caveats": ["The numerical error is about ±0.06 eV, mostly from the basis."], "uncertainty_of_the_calculation": {"band gap": "0.06 eV"}}}, "run_times": {"this_calculation": ["G₀W₀@PBE quasiparticle energies with their ground state, 4 runs (7 atoms): from 22 s (4 k-points, 532 bands, 100 eV screening cutoff) to 3.7 min (24 k-points, 532 bands, 100 eV screening cutoff) on 4 vCPUs (AMD EPYC), summing to 7.1 min.", "G₀W₀@PBE quasiparticle energies with their ground state, 2 runs (7 atoms): 6.5 min (4 k-points, 2,078 bands, 260 eV screening cutoff) and 8.5 min (4×4×4 k-mesh, 532 bands, 100 eV screening cutoff) on 16 vCPUs (Intel Xeon).", "r²SCAN+rVV10 single point with band energies (7 atoms, 45 k-points, bands at 5 k-points): 5 s on 4 vCPUs (AMD EPYC).", "r²SCAN single point, 2 runs (7 atoms): 6 s (45 k-points) and 10 s (192 k-points) on 4 vCPUs (AMD EPYC).", "r²SCAN single point with band energies, 3 runs (7 atoms, 45 k-points): from 4 s (bands at 1 k-point) to 10 s (bands at 51 k-points) on 4 vCPUs (AMD EPYC), summing to 20 s.", "r²SCAN+SOC single point with band energies (7 atoms, 45 k-points, with a search for the band edges over many further k-points): 28 s on 16 vCPUs (AMD EPYC).", "Together these used 4.6 vCPU-hours."]}}